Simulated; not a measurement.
{"formula": "La2MgCoO6", "space_group": "R-3", "property": "band gap", "method": {"name": "HSE06, without phonons or spin–orbit coupling", "program": "dft", "known_error": "In our tests on 44 magnetic insulators of 3d metals, HSE06 missed the measured gap, mostly an edge of absorption, by 0.7 eV on average, and was usually too wide."}, "notes": ["Whether the gap is direct is judged in the zone of the magnetic cell, which is twice as large as the crystal's primitive cell and folds its bands.", "Excitations within a partly filled d shell can absorb light far below this gap.", "The remaining notes are on the crystal's structure and ground state.", "r²SCAN+U can choose the wrong magnetic order, or give one to a crystal that really has none."], "structure": {"cell": {"a": 5.487, "c": 13.194}, "sites": [["La", "6c", 0, 0, 0.2507], ["Mg", "3a", 0, 0, 0], ["Co", "3b", 0, 0, 0.5], ["O", "18f", 0.015, 0.4545, 0.2476]], "relaxed_in": "r²SCAN+U (U = 2.3 eV on Co)", "starting_structure": "a calculated one from the Materials Project"}, "values": {"band_gap_eV": 2.85, "gap_type": "direct", "least_direct_gap_eV": 2.85, "sizes_of_the_largest_moments_within_atomic_spheres_μB": {"Co": 0.98}}, "ground_state": {"method": "r²SCAN+U", "program": "dft", "energy_above_hull_meV_per_atom": 0, "band_gap_eV": 1.87, "magnetic_order": "antiferromagnetic"}, "run_times": {"this_property": ["HSE06 single point (20 atoms, 32 k-points, spin-polarised): 23 s on 16 vCPUs (AMD EPYC)."]}}